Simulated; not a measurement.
{"formula": "NiPd6Sn", "space_group": "P4/mmm", "property": "orbital make-up of the electronic states", "method": {"name": "r²SCAN, with Löwdin's projections of the states", "program": "our DFT code", "known_error": "In our tests on 61 crystals, our DFT code and VASP agreed within 0.05 eV on a centre and 1 point on a share nine times in ten, but another choice of orbitals often changes a share by 10 to 60% of itself, and typically moves a centre by 0.1 eV, or by 0.3 for an early metal's d and 0.7 for a metal's p."}, "notes": ["Our DFT code projects the states on free atoms' orbitals, made orthogonal by Löwdin's method, and our own script averages over energy, so counts and shares are approximate.", "A shell's centre is the mean energy of the middle 80% of its filled states, over all its element's atoms, and its marks are the means around their 10% and 90% points. Its count includes its share of the bonds, so a formally empty shell has one too.", "Energies are from the Fermi level, and states are counted down to −12 eV, or −17 for Sn 5s and Sn 5p. A shell may have gaps between its marks, so its centre is a mean and needn't be a level. Weight in a distant band can pull a mark far out, and the centre too.", "Densities of states are of both spins, and are converged to about 5%, except beside narrow peaks and in dips. Those at the Fermi level are averaged over about 0.1 eV, so beside a steep edge they take in its tail.", "The rest of the states lies in shells that aren't named, such as most elements' outer s, or in no orbital, as between the atoms. Most metals' empty p shells aren't projected on, so their neighbours' counts and shares take in part of that weight.", "These states are calculated without spin–orbit coupling, which would split Sn 5p.", "The remaining notes are on the crystal's structure and ground state.", "r²SCAN can give a metal moments that are too large, or that the real one lacks, and can choose the wrong order."], "caution": "The crystal's structure or ground state is in some doubt; see the notes after the results.", "values": {"filled_shells": {"Ni 3d": {"electrons_per_atom": 8.6, "centre_eV": -2.38, "lower_mark_eV": -4.2, "upper_mark_eV": -0.7}, "Pd 4d": {"electrons_per_atom": 9.4, "centre_eV": -2.72, "lower_mark_eV": -4.7, "upper_mark_eV": -0.8}, "Sn 5s": {"electrons_per_atom": 1.4, "centre_eV": -7.95, "lower_mark_eV": -9.6, "upper_mark_eV": -1.3}, "Sn 5p": {"electrons_per_atom": 2.4, "centre_eV": -4.29, "lower_mark_eV": -5.9, "upper_mark_eV": -1.4}}, "states_at_the_fermi_level_per_eV_per_atom": 0.9, "mean_states_per_eV_per_atom_in_ranges_from_the_fermi_level": {"−1.5 to 0 eV": 1.41, "−0.3 to 0 eV": 1.1, "0 to 0.3 eV": 0.76, "0 to 1.5 eV": 0.4}, "shares_at_the_fermi_level_percent": {"Pd 4d": 65, "Ni 3d": 21, "Sn 5p": 3, "Sn 5s": 2, "the rest": 10}, "states_at_the_fermi_level_per_eV_per_atom_of_its_element": {"Ni 3d": 1.51, "Pd 4d": 0.77, "Sn 5s": 0.11, "Sn 5p": 0.22}}, "structure": {"cell": {"a": 3.971, "c": 7.659}, "sites": [["Ni", "1a", 0, 0, 0], ["Pd", "1c", 0.5, 0.5, 0], ["Pd", "1d", 0.5, 0.5, 0.5], ["Pd", "4i", 0, 0.5, 0.2402], ["Sn", "1b", 0, 0, 0.5]], "relaxed_in": "r²SCAN", "starting_structure": "a calculated one from the Alexandria database"}, "ground_state": {"method": "r²SCAN", "program": "our DFT code", "energy_above_hull_meV_per_atom": 64, "magnetic_order": "antiferromagnetic"}, "notes_on_the_results": {"notes": ["Within 1.5 eV of the Fermi level the density of states, per eV and atom and averaged over about 0.1 eV, is highest (2.13) at the lower end of that range. Within 1.5 eV of the Fermi level it is lowest (0.20) at +1.30 eV.", "The remaining notes are on the crystal's structure and ground state.", "In its magnetic order, a distortion strains the crystal by up to 0.5% and shifts atoms by up to 0.02 Å, which is averaged out in the structure that is given."]}, "run_times": {"this_property": ["Our DFT code, r²SCAN single point with density of states (16 atoms, 225 k-points, 1,377-point k-mesh for the density of states, spin-polarised): 12 min on 16 vCPUs (AMD EPYC)."]}}